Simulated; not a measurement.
{"formula": "Ag2Sc2HfS6", "space_group": "P-31m", "property": "Bader charges", "method": {"name": "r²SCAN, with Bader's analysis of the density", "program": "our DFT code", "known_error": "In our tests on over 100 crystals, our DFT code's and VASP's mean charges of an element differed by 0.01 e in the median, and by about 0.3 e at most, in perchlorates, where our DFT code's match a calculation with all the electrons."}, "notes": ["A Bader charge is not an oxidation state: in a salt it's usually smaller, and in an alloy it also counts how the atoms share the space.", "Our own script averages the atoms' charges, and gives any maximum of the density on a bond between two like atoms of a non-metal or metalloid to those atoms.", "The values leave out spin–orbit coupling.", "The remaining notes are on the crystal's structure and ground state.", "r²SCAN puts Cu's and Ag's filled d levels too high, so such a compound's gap is typically 0.6 to 1.1 eV too narrow, and can close."], "values": {"mean_charges_e": {"Ag": 0.52, "Sc": 1.85, "Hf": 2.24, "S": -1.16}, "mean_basin_volumes_Å3": {"Ag": 18.6, "Sc": 9.8, "Hf": 12.3, "S": 26.1}}, "structure": {"cell": {"a": 6.383, "c": 6.392}, "sites": [["Ag", "2c", "1/3", "2/3", 0], ["Sc", "2d", "1/3", "2/3", 0.5], ["Hf", "1b", 0, 0, 0.5], ["S", "6k", 0.3283, 0, 0.2735]], "relaxed_in": "r²SCAN", "starting_structure": "a calculated one from the Alexandria database"}, "ground_state": {"method": "r²SCAN", "program": "our DFT code", "energy_above_hull_meV_per_atom": 20, "magnetic_order": "none"}, "notes_on_the_results": {"notes": ["The remaining notes are on the crystal's structure and ground state.", "The crystal's relaxation began in space group C2/m with 11 atoms in the primitive cell, and ended within 0.03 Å of the higher symmetry of space group P-31m."]}, "run_times": {"this_property": ["Our DFT code, r²SCAN single point with Bader charges (11 atoms, 180 k-points): 36 s on 4 vCPUs (AMD EPYC)."]}}